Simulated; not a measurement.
{"formula": "Sc2PdSn", "space_group": "P2_1/m", "property": "relaxed structure and formation energy", "method": {"name": "r²SCAN", "program": "dft", "known_error": "On alloys and other crystals with few anions or none in our tests, it missed measured formation enthalpies by 0.05 eV per atom and volumes by 1.5% on average. Its competing phases and elements may have used any of our builds. Put on one zero, their energies agreed within 0.13 meV per atom in nine of ten, but about one magnetic run in fifty ended in another state."}, "notes": ["A learned potential took the relaxation's first steps, and DFT finished it. No distortion of lower symmetry was looked for, except any that an order of spins or orbitals brings, so the crystal may be unstable against one.", "The values with spin–orbit coupling rest on a further run, with no atom moved. All the others leave it out.", "The hull is built from a list of measured and predicted phases of these elements, in the same method. Most of those were relaxed by a learned potential and then loosely by DFT, which in a few left the potential's cell as it was.", "In our tests the cohesive energies of 22 transition metals missed by 0.4 eV per atom on average, and a compound carries its elements' errors in proportion.", "The states at the Fermi level are averaged over about 0.1 eV.", "A label such as Sc1 counts that element's sites, in the structure's order.", "The formation energy is relative to hcp Sc (ferromagnetic in r²SCAN, unlike the real metal; the moments lower that metal by about 40 meV per Sc atom), fcc Pd (ferromagnetic in r²SCAN, unlike the real metal; the moments lower that metal by about 10 meV per Pd atom) and grey Sn.", "Our list of phases has no other structure of this formula, so none was compared.", "r²SCAN puts grey tin, the reference for Sn, about 0.1 eV per atom too far below white tin, the metal (against the real difference in Mehl et al., arXiv:2010.07168). So a metal's formation energy can be about 0.1 eV too high for each Sn atom, as our fit to measured intermetallics also finds, with a wide scatter. That changes its energy above the hull only where elemental Sn is a competing phase."], "structure": {"cell": {"a": 5.715, "b": 4.438, "c": 7.113, "beta": 111.69}, "sites": [["Sc", "2e", 0.172, 0.25, 0.4365], ["Sc", "2e", 0.2506, 0.25, 0.9202], ["Pd", "2e", 0.6442, 0.25, 0.3132], ["Sn", "2e", 0.6933, 0.25, 0.7755]], "relaxed_in": "r²SCAN", "before_relaxation": {"source": "a guess, made by putting other elements into a known structure and scaling its cell", "space_group": "P2_1/m", "cell": {"a": 5.772, "b": 4.458, "c": 7.12, "beta": 112.47}, "sites": [["Sc", "2e", 0.1649, 0.25, 0.4335], ["Sc", "2e", 0.2553, 0.25, 0.9168], ["Pd", "2e", 0.6502, 0.25, 0.3092], ["Sn", "2e", 0.6963, 0.25, 0.7743]]}}, "values": {"formation_energy_eV_per_atom": -0.814, "energy_above_hull_meV_per_atom": 28, "cohesive_energy_eV_per_atom": 4.67, "band_gap_eV": 0.0, "states_at_fermi_level_per_eV_per_atom": 0.28, "unenhanced_sommerfeld_coefficient_mJ_per_K2_per_mol_of_atoms": 0.67, "density_g_per_cm3": 6.24, "volume_Å3_per_atom": 20.95, "magnetic_order": "none", "formation_energy_with_spin_orbit_eV_per_atom": -0.814, "band_gap_with_spin_orbit_eV": 0.0, "states_at_fermi_level_with_spin_orbit_per_eV_per_atom": 0.29, "dimensions_of_bonding": 3, "is_polar": false, "nearest_neighbours_Å": {"Sc–Pd": 2.8, "Pd–Sn": 2.85}, "neighbours": {"Sc1": "4 Pd (2 at 2.80, 1 at 2.81 and 1 at 3.13 Å), 3 Sn (2 at 2.94 and 1 at 3.06 Å) and 5 Sc (3 at 3.30 and 2 at 3.56 Å)", "Sc2": "3 Pd (1 at 2.87 and 2 at 2.96 Å), 4 Sn (1 at 2.96, 2 at 3.03 and 1 at 3.06 Å) and 5 Sc (1 at 3.30, 2 at 3.46 and 2 at 3.56 Å)", "Pd": "7 Sc at 2.80 to 3.13 Å and 3 Sn (2 at 2.85 and 1 at 3.20 Å)", "Sn": "3 Pd (2 at 2.85 and 1 at 3.20 Å) and 7 Sc at 2.94 to 3.06 Å"}, "lowest_mixture_of_other_formulas": [{"formula": "Sc2Pd2Sn", "space_group": "P4/mbm", "share_of_atoms": 0.5, "formation_energy_eV_per_atom": -0.9, "structure_is_by_analogy": true}, {"formula": "Sc5Sn3", "space_group": "P6_3/mcm", "share_of_atoms": 0.4, "formation_energy_eV_per_atom": -0.753, "structure_is_from": "the Materials Project"}, {"formula": "ScPd", "space_group": "Pm-3m", "share_of_atoms": 0.1, "formation_energy_eV_per_atom": -0.908, "structure_is_from": "the Materials Project"}], "energy_above_that_mixture_meV_per_atom": 28}, "notes_on_the_results": {"notes": ["No lower state came from starting with parallel spins.", "It has no gap, as the valence and conduction bands overlap, by at least 0.35 eV.", "With spin–orbit coupling it has no gap, as the valence and conduction bands overlap by at least 0.33 eV. Without it there is none, as they overlap by at least 0.35 eV. The two overlaps come from different k-points, so a change in them needn't all be the coupling's."]}, "run_times": {"relaxation_and_ground_state": ["The learned potential PET-MAD, first guess at the structure, which DFT may not use (8 atoms): 15 s on 4 vCPUs (AMD EPYC).", "r²SCAN single point, 4 runs (8 atoms): from 8 s (200 k-points, light settings) to 21 s (200 k-points, spin-polarised, light settings) on 4 vCPUs (AMD EPYC), summing to 62 s.", "r²SCAN single point (8 atoms, 504 k-points): 10 s on 16 vCPUs (AMD EPYC).", "r²SCAN relaxation (8 atoms, 216 k-points, 8 steps): 15 s on 16 vCPUs (AMD EPYC).", "r²SCAN single point with band energies, 2 runs (8 atoms, 270 k-points): 12 s (bands at 388 k-points) and 25 s (bands at 1,210 k-points) on 16 vCPUs (AMD EPYC).", "r²SCAN single point with band energies, 2 runs (8 atoms, 270 k-points, bands at 30 k-points): 16 to 18 s each on 4 vCPUs (AMD EPYC).", "r²SCAN single point with density of states (8 atoms, 120 k-points, 960-point k-mesh for the density of states): 12 s on 16 vCPUs (AMD EPYC).", "r²SCAN+SOC single point with density of states (8 atoms, 120 k-points, 960-point k-mesh for the density of states): 39 s on 16 vCPUs (AMD EPYC).", "r²SCAN+SOC single point with band energies (8 atoms, 120 k-points, bands at 16 k-points): 12 s on 16 vCPUs (AMD EPYC).", "Together these used 41 vCPU-minutes."]}}